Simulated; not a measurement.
{"formula": "AlV3O9", "space_group": "C2/c", "property": "lattice thermal conductivity", "of": {"temperature_K": 600}, "method": {"name": "the phonons' Boltzmann equation by relaxation times, with three-phonon and isotope scattering, and wave-like tunnelling between branches, on forces from r²SCAN", "program": "The DFT code and phono3py 4.13, with our own scripts for the force constants", "known_error": "In our tests near 300 K, some in PBEsol, crystals that were too anharmonic for this method or had imaginary modes came out at 0.3 to 4 times the measured value."}, "notes": ["The crystal is taken as perfectly ordered, and any mixing of its elements on one kind of site, as in a solid solution, would usually lower the conductivity, and greatly if their masses differ widely.", "An element's sites are numbered in the order in which the structure lists them.", "Wavevectors q are in the reciprocal axes of the conventional cell.", "The remaining notes are on the crystal's structure and ground state.", "In our tests on thirteen oxides of pentavalent V, the gap in r²SCAN was from 13% narrower than the measured one to 30% wider, and more often wider."], "caution": "Some of these results are doubtful; see the notes after them.", "values": {"conductivity_W_per_m_K": null}, "structure": {"cell": {"a": 13.834, "b": 6.854, "c": 9.838, "beta": 125.85}, "sites": [["Al", "4c", 0.25, 0.25, 0], ["V", "4e", 0, 0.4858, 0.25], ["V", "8f", 0.1248, 0.1031, 0.1823], ["O", "4a", 0, 0, 0], ["O", "8f", 0.0734, 0.3337, 0.1939], ["O", "8f", 0.1033, 0.3762, 0.9076], ["O", "8f", 0.1693, 0.0355, 0.8476], ["O", "8f", 0.2333, 0.1294, 0.1586]], "relaxed_in": "r²SCAN", "starting_structure": "a calculated one from the Alexandria database"}, "ground_state": {"method": "r²SCAN", "program": "dft", "energy_above_hull_meV_per_atom": 5, "magnetic_order": "none"}, "notes_on_the_results": {"notes": ["The conductivity isn't settled, since the fitted force constants give imaginary phonons, among them one of 14i cm⁻¹ at q = (0, 3/5, 0) (in the Brillouin zone of C2/c), with 72% of its kinetic energy on O (21% on O4 and 15% on O1) and 24% on V (20% on V2), so the crystal may be unstable at 0 K in this method, though the error from the fit or the k-points can be as large in a soft mode.", "With the imaginary modes simply left out, phono3py gives 1.8 W/(m K) at 600 K, as a mean over directions, with principal values from 1.7 to 2.0. That is by relaxation times and tunnelling, and without four-phonon scattering. It may be far off, and counts as no value. In our test in DFT, five real crystals with modes of up to 110i cm⁻¹ came out at 0.3 to 1.9 times their measured conductivities.", "A separate calculation of its harmonic spectrum, by frozen waves, found no imaginary mode at its own wavevectors."]}, "run_times": {"this_property": ["Drawing of randomly displaced supercells: 3 s on 4 vCPUs (Intel Xeon).", "r²SCAN single point, 74 runs: from 9 s (104 atoms, 2 k-points) to 42 s (130 atoms, 6 k-points) on 16 vCPUs (AMD EPYC), summing to 21 min.", "r²SCAN DFPT permittivity and Born charges with their ground state (26 atoms, 45 k-points, further k-points of its own for the field's response): 22 s on 16 vCPUs (AMD EPYC).", "phono3py, harmonic phonons, after a fit of force constants to given forces (26 atoms, 210 q-points): 3.5 min on 16 vCPUs (Intel Xeon).", "phono3py, phonon Boltzmann transport by relaxation times with three-phonon scattering, after a fit of force constants to given forces (26 atoms, 210 q-points): 5.9 min on 16 vCPUs (Intel Xeon).", "Together these used 8.1 vCPU-hours."]}}